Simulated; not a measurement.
{"formula": "MgZnSe2", "space_group": "Pmn2_1", "property": "relaxed structure and formation energy", "method": {"name": "r²SCAN+rVV10", "program": "dft", "known_error": "On compounds with a large volume per atom in our tests, it missed measured formation enthalpies by 0.06 eV per atom and volumes by 1.7% on average. Its competing phases and elements may have used any of our builds. Put on one zero, their energies agreed within 0.13 meV per atom in nine of ten, but about one magnetic run in fifty ended in another state."}, "notes": ["A learned potential took the relaxation's first steps, and DFT finished it. No distortion of lower symmetry was looked for, except any that an order of spins or orbitals brings, so the crystal may be unstable against one.", "The hull is built from a list of measured and predicted phases of these elements, in the same method. Most of those were relaxed by a learned potential and then loosely by DFT, which in a few left the potential's cell as it was.", "A label such as Se1 counts that element's sites, in the structure's order.", "The formation energy is relative to hcp Mg, hcp Zn and trigonal Se.", "The gap in r²SCAN+rVV10 is typically 20 to 30% too narrow, by our tests."], "structure": {"cell": {"a": 4.079, "b": 7.131, "c": 6.657}, "sites": [["Mg", "2a", 0, 0.0864, 0], ["Zn", "2a", 0, 0.4209, 0.499], ["Se", "2a", 0, 0.0958, 0.6168], ["Se", "2a", 0, 0.4262, 0.129]], "relaxed_in": "r²SCAN+rVV10", "before_relaxation": {"source": "a calculated one from the Alexandria database", "space_group": "Pmn2_1", "cell": {"a": 4.144, "b": 7.225, "c": 6.752}, "sites": [["Mg", "2a", 0, 0.0866, 0], ["Zn", "2a", 0, 0.4196, 0.4994], ["Se", "2a", 0, 0.0938, 0.6173], ["Se", "2a", 0, 0.4261, 0.1287]]}}, "values": {"formation_energy_eV_per_atom": -1.124, "energy_above_hull_meV_per_atom": 27, "cohesive_energy_eV_per_atom": 3.35, "band_gap_eV": 2.5, "gap_is_direct": true, "least_direct_gap_eV": 2.5, "density_g_per_cm3": 4.25, "volume_Å3_per_atom": 24.21, "magnetic_order": "none", "dimensions_of_bonding": 3, "is_polar": true, "nearest_neighbours_Å": {"Zn–Se": 2.45, "Mg–Se": 2.54}, "neighbours": {"Mg": "4 Se (2 at 2.54, 1 at 2.55 and 1 at 2.57 Å) [MgSe₄ tetrahedron]", "Zn": "4 Se (1 at 2.45, 1 at 2.46 and 2 at 2.47 Å) [ZnSe₄ tetrahedron]", "Se1": "1 Zn at 2.45 Å and 3 Mg (2 at 2.54 and 1 at 2.55 Å)", "Se2": "3 Zn (1 at 2.46 and 2 at 2.47 Å) and 1 Mg at 2.57 Å"}, "lowest_mixture_of_other_formulas": [{"formula": "MgSe", "space_group": "Fm-3m", "share_of_atoms": 0.5, "formation_energy_eV_per_atom": -1.473, "structure_is_from": "the Materials Project"}, {"formula": "ZnSe", "space_group": "F-43m", "share_of_atoms": 0.5, "formation_energy_eV_per_atom": -0.828, "structure_is_from": "the Materials Project"}], "energy_above_that_mixture_meV_per_atom": 27}, "notes_on_the_results": {"notes": ["Through its 4 Se, Mg shares corners with 6 Mg (Mg–Se–Mg 107°) and 6 Zn. Through its 4 Se, Zn shares corners with 6 Mg and 6 Zn (Zn–Se–Zn 111°).", "Another structure of this formula, one from Alexandria in space group Pna2_1, lies 3 meV per atom below the crystal, which counts as a tie, and has nearly the same volume.", "No moments survive from a start with parallel spins.", "The band gap is direct, at Γ."]}, "run_times": {"relaxation_and_ground_state": ["The learned potential PET-MAD, first guess at the structure, which DFT may not use (8 atoms): 12 s on 4 vCPUs (Intel Xeon).", "r²SCAN+rVV10 single point, 2 runs (8 atoms): 15 s (192 k-points) and 16 s (54 k-points, spin-polarised) on 4 vCPUs (AMD EPYC).", "r²SCAN+rVV10 relaxation (8 atoms, 54 k-points, 5 steps): 12 s on 4 vCPUs (AMD EPYC).", "r²SCAN+rVV10 single point with band energies, 2 runs (8 atoms, 54 k-points): 8 s (bands at 4 k-points) and 17 s (bands at 87 k-points) on 4 vCPUs (AMD EPYC).", "Together these used 5.3 vCPU-minutes."]}}